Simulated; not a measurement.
{"formula": "Cu3Au8In2", "space_group": "Cmmm", "property": "relaxed structure and formation energy", "method": {"name": "r²SCAN", "program": "our DFT code", "known_error": "On alloys and other crystals with few anions or none in our tests, it missed measured formation enthalpies by 0.05 eV per atom and volumes by 1.5% on average. Its competing phases and elements may have used any of our builds. Put on one zero, their energies agreed within 0.13 meV per atom in nine of ten, but about one magnetic run in fifty ended in another state."}, "notes": ["A learned potential took the relaxation's first steps, and DFT finished it. No distortion of lower symmetry was looked for, except any that an order of spins or orbitals brings, so the crystal may be unstable against one.", "The values with spin–orbit coupling rest on a further run, with no atom moved. All the others leave it out. In our tests on six compounds, our DFT code and VASP differed by 0.01 eV per atom on average in the coupling's effect on the formation energy.", "The hull is built from a list of measured and predicted phases of these elements, in the same method. Most of those were relaxed by a learned potential and then loosely by DFT, which in a few left the potential's cell as it was.", "In our tests the cohesive energies of 22 transition metals missed by 0.4 eV per atom on average, and a compound carries its elements' errors in proportion.", "The states at the Fermi level are averaged over about 0.1 eV.", "A label such as Cu1 counts that element's sites, in the structure's order.", "The formation energy is relative to fcc Cu, fcc Au and tetragonal In.", "Our list of phases has no other structure of this formula, so none was compared."], "values": {"formation_energy_eV_per_atom": -0.066, "energy_above_hull_meV_per_atom": 52, "cohesive_energy_eV_per_atom": 3.44, "band_gap_eV": 0.0, "states_at_fermi_level_per_eV_per_atom": 0.31, "unenhanced_sommerfeld_coefficient_mJ_per_K2_per_mol_of_atoms": 0.73, "density_g_per_cm3": 13.75, "volume_Å3_per_atom": 18.54, "magnetic_order": "none", "formation_energy_with_spin_orbit_eV_per_atom": -0.077, "band_gap_with_spin_orbit_eV": 0.0, "states_at_fermi_level_with_spin_orbit_per_eV_per_atom": 0.31, "dimensions_of_bonding": 3, "is_polar": false, "nearest_neighbours_Å": {"Cu–Au": 2.66, "Cu–Cu": 2.7, "Au–In": 2.82}, "neighbours": {"Cu1": "4 Cu at 2.70 Å and 8 Au (4 at 2.70 and 4 at 2.73 Å) [cuboctahedron]", "Cu2": "8 Au (6 at 2.66 and 2 at 2.68 Å) and 2 Cu at 2.70 Å", "Au1": "4 Cu (2 at 2.68 and 2 at 2.73 Å), 4 Au at 2.80 Å and 2 In at 2.83 Å", "Au2": "2 Cu at 2.66 Å, 5 Au (4 at 2.77 and 1 at 3.27 Å) and 2 In at 2.94 Å", "Au3": "3 Cu (2 at 2.66 and 1 at 2.70 Å), 4 Au (2 at 2.77 and 2 at 2.80 Å) and 2 In at 2.82 and 2.95 Å", "In": "8 Au at 2.82 to 2.95 Å"}, "shortest_distances_of_other_pairs_Å": {"In–In": 3.89, "Cu–In": 3.97}, "lowest_mixture_of_other_formulas": [{"formula": "CuAu2", "space_group": "I4/mmm", "share_of_atoms": 0.692, "formation_energy_eV_per_atom": -0.046, "structure_is_from": "Alexandria"}, {"formula": "AuIn", "space_group": "Cmcm", "share_of_atoms": 0.308, "formation_energy_eV_per_atom": -0.28, "structure_is_from": "our own calculations"}], "energy_above_that_mixture_meV_per_atom": 52}, "structure": {"cell": {"a": 7.937, "b": 15.603, "c": 3.893}, "sites": [["Cu", "2a", 0, 0, 0], ["Cu", "4h", 0.2361, 0, 0.5], ["Au", "4j", 0, 0.1226, 0.5], ["Au", "4j", 0, 0.3953, 0.5], ["Au", "8p", 0.247, 0.3839, 0], ["In", "4i", 0, 0.2545, 0]], "relaxed_in": "r²SCAN", "before_relaxation": {"source": "a calculated one from the Alexandria database", "space_group": "P2/m", "cell": {"a": 8.12, "b": 3.904, "c": 8.822, "beta": 115.73}, "sites": [["Cu", "1a", 0, 0, 0], ["Cu", "2n", 0.232, 0.5, 0], ["Au", "2m", 0.1388, 0, 0.7673], ["Au", "2m", 0.3663, 0, 0.2319], ["Au", "2n", 0.1187, 0.5, 0.2471], ["Au", "2n", 0.4023, 0.5, 0.7984], ["In", "2m", 0.2623, 0, 0.5123]]}}, "notes_on_the_results": {"notes": ["The crystal's relaxation began in space group P2/m with 13 atoms in the primitive cell, and ended within 0.03 Å of the higher symmetry of space group Cmmm.", "No lower state came from starting with parallel spins."]}, "run_times": {"relaxation_and_ground_state": ["The learned potential PET-MAD, first guess at the structure, which DFT may not use (13 atoms): 11 s on 4 vCPUs (AMD EPYC).", "Our DFT code, r²SCAN single point, 2 runs (13 atoms): 29 s (144 k-points, light settings) and 33 s (48 k-points, spin-polarised) on 4 vCPUs (Intel Xeon).", "Our DFT code, r²SCAN single point, 2 runs (13 atoms, 144 k-points, spin-polarised, light settings): 16 to 20 s each on 16 vCPUs (Intel Xeon).", "Our DFT code, r²SCAN relaxation, 3 runs (13 atoms): from 21 s (168 k-points, 6 steps) to 49 s (384 k-points, 4 steps) on 16 vCPUs (Intel Xeon), summing to 1.7 min.", "Our DFT code, r²SCAN single point with band energies (13 atoms, 200 k-points, bands at 288 k-points): 37 s on 16 vCPUs (Intel Xeon).", "Our DFT code, r²SCAN single point with density of states (13 atoms, 80 k-points, 640-point k-mesh for the density of states): 22 s on 16 vCPUs (Intel Xeon).", "Our DFT code, r²SCAN+SOC single point with density of states (13 atoms, 80 k-points, 640-point k-mesh for the density of states): 2.0 min on 16 vCPUs (Intel Xeon).", "Together these used 89 vCPU-minutes."]}}